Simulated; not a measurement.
{"formula": "SnGe4Te5", "space_group": "Immm", "property": "relaxed structure and formation energy", "method": {"name": "r²SCAN+rVV10", "program": "dft", "known_error": "On compounds with a large volume per atom in our tests, it missed measured formation enthalpies by 0.06 eV per atom and volumes by 1.7% on average. Its competing phases and elements may have used any of our builds. Put on one zero, their energies agreed within 0.13 meV per atom in nine of ten, but about one magnetic run in fifty ended in another state."}, "notes": ["A learned potential took the relaxation's first steps, and DFT finished it. No distortion of lower symmetry was looked for, except any that an order of spins or orbitals brings, so the crystal may be unstable against one.", "The values with spin–orbit coupling rest on a further run, with no atom moved. All the others leave it out.", "The hull is built from a list of measured and predicted phases of these elements, in the same method. Most of those were relaxed by a learned potential and then loosely by DFT, which in a few left the potential's cell as it was.", "A label such as Ge1 counts that element's sites, in the structure's order.", "The formation energy is relative to grey Sn, diamond Ge and trigonal Te.", "Our list of phases has no other structure of this formula, so none was compared."], "caution": "Some of these results are doubtful; see the notes after them.", "structure": {"cell": {"a": 4.251, "b": 6.021, "c": 21.315}, "sites": [["Sn", "2a", 0, 0, 0], ["Ge", "4i", 0, 0, 0.2018], ["Ge", "4i", 0, 0, 0.3983], ["Te", "2d", 0.5, 0, 0.5], ["Te", "4j", 0.5, 0, 0.1064], ["Te", "4j", 0.5, 0, 0.3014]], "relaxed_in": "r²SCAN+rVV10", "before_relaxation": {"source": "a calculated one from the Alexandria database", "space_group": "Immm", "cell": {"a": 4.294, "b": 6.102, "c": 21.554}, "sites": [["Sn", "2a", 0, 0, 0], ["Ge", "4i", 0, 0, 0.2022], ["Ge", "4i", 0, 0, 0.3985], ["Te", "2d", 0.5, 0, 0.5], ["Te", "4j", 0.5, 0, 0.1072], ["Te", "4j", 0.5, 0, 0.3019]]}}, "values": {"formation_energy_eV_per_atom": -0.061, "energy_above_hull_meV_per_atom": 51, "cohesive_energy_eV_per_atom": 3.28, "band_gap_eV": 0.0, "states_at_fermi_level_per_eV_per_atom": 0.007, "unenhanced_sommerfeld_coefficient_mJ_per_K2_per_mol_of_atoms": 0.016, "density_g_per_cm3": 6.37, "volume_Å3_per_atom": 27.28, "magnetic_order": "none", "formation_energy_with_spin_orbit_eV_per_atom": -0.053, "band_gap_with_spin_orbit_eV": 0.0, "states_at_fermi_level_with_spin_orbit_per_eV_per_atom": 0.005, "dimensions_of_bonding": 3, "is_polar": false, "nearest_neighbours_Å": {"Ge–Te": 2.94, "Sn–Te": 3.01}, "neighbours": {"Sn": "6 Te (2 at 3.01 and 4 at 3.11 Å) [SnTe₆ octahedron, angles 86 to 94°]", "Ge1": "6 Te (2 at 2.94, 2 at 3.00 and 2 at 3.01 Å) [GeTe₆ octahedron]", "Ge2": "6 Te (2 at 2.96, 2 at 3.01 and 2 at 3.04 Å) [GeTe₆ octahedron]", "Te1": "2 Sn at 3.01 Å and 4 Ge at 3.04 Å", "Te2": "4 Ge (2 at 2.94 and 2 at 3.01 Å) and 2 Sn at 3.11 Å", "Te3": "6 Ge (2 at 2.96, 2 at 3.00 and 2 at 3.01 Å)"}, "lowest_mixture_of_other_formulas": [{"formula": "GeTe", "space_group": "R-3m", "share_of_atoms": 0.8, "formation_energy_eV_per_atom": -0.069, "structure_is_from": "Alexandria"}, {"formula": "SnTe", "space_group": "Fm-3m", "share_of_atoms": 0.2, "formation_energy_eV_per_atom": -0.283, "structure_is_from": "the Materials Project"}], "energy_above_that_mixture_meV_per_atom": 51}, "notes_on_the_results": {"notes": ["The states at the Fermi level are averaged over about 0.1 eV. The mesh of k-points doesn't resolve so few, so they and the Sommerfeld coefficient are only rough.", "Through its 6 Te, Sn shares edges with 2 Sn and 10 Ge, and corners with 2 Sn (Sn–Te–Sn 180°) and 4 Ge. Through its 6 Te, Ge1 shares edges with 1 Sn and 11 Ge, and corners with 2 Sn and 4 Ge (Ge–Te–Ge 177 to 179°). Through its 6 Te, Ge2 shares edges with 4 Sn and 8 Ge, and corners with 6 Ge (Ge–Te–Ge 176 to 180°).", "No moments survive from a start with parallel spins.", "Any gap is under 0.05 eV, as the valence and conduction bands touch or nearly do. They are at most 0.02 eV apart.", "With spin–orbit coupling any gap is at most 0.01 eV.", "Its bands, in r²SCAN+rVV10, touch or overlap only slightly, and that functional can close a real gap."]}, "run_times": {"relaxation_and_ground_state": ["The learned potential PET-MAD, first guess at the structure, which DFT may not use (10 atoms): 13 s on 4 vCPUs (Intel Xeon).", "r²SCAN+rVV10 single point, 4 runs (10 atoms): from 7 s (40 k-points, light settings) to 19 s (200 k-points) on 4 vCPUs (AMD EPYC), summing to 47 s.", "r²SCAN+rVV10 relaxation (10 atoms, 60 k-points, 5 steps): 9 s on 16 vCPUs (AMD EPYC).", "r²SCAN+rVV10 single point with band energies, 2 runs (10 atoms, 80 k-points): 10 s (bands at 92 k-points) and 27 s (bands at 536 k-points) on 16 vCPUs (AMD EPYC).", "r²SCAN+rVV10 single point with band energies, 2 runs (10 atoms, 80 k-points): 11 s (bands at 8 k-points) and 18 s (bands at 35 k-points) on 4 vCPUs (AMD EPYC).", "r²SCAN+rVV10 single point with density of states (10 atoms, 100 k-points, 800-point k-mesh for the density of states): 19 s on 16 vCPUs (AMD EPYC).", "r²SCAN+rVV10+SOC single point with density of states (10 atoms, 100 k-points, 800-point k-mesh for the density of states): 5.5 min on 16 vCPUs (AMD EPYC).", "r²SCAN+rVV10+SOC single point with band energies (10 atoms, 100 k-points, bands at 9 k-points): 23 s on 16 vCPUs (AMD EPYC).", "Together these used 2.0 vCPU-hours."]}}